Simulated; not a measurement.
{"formula": "La3Zn2In4", "space_group": "C2/m", "property": "magnetic moments under pressure", "method": {"name": "r²SCAN, from cells of slightly less and more volume with the shape and atoms relaxed, at 0 K", "program": "dft", "known_error": "In our tests of r²SCAN on three strongly magnetic metals, the net moment's fall with pressure was within 12% of the measured one in two of them, but three times too small in YFe₂, and in 29 crystals whose d ln m/d ln V was 1 or more, another meta-GGA found no magnetic order in half, and typically differed by a factor of two in the rest."}, "caution": "The crystal's structure or ground state is in some doubt; see the notes after the results.", "values": {"log_moment_slope_with_log_volume": -3.84, "hydrostatic_bulk_modulus_GPa": 54.9}, "structure": {"cell": {"a": 11.561, "b": 4.805, "c": 9.208, "beta": 108.41}, "sites": [["La", "2a", 0, 0, 0], ["La", "4i", 0.3506, 0, 0.3251], ["Zn", "4i", 0.3471, 0, 0.6791], ["In", "4i", 0.0833, 0, 0.4048], ["In", "4i", 0.2861, 0, 0.9385]], "relaxed_in": "r²SCAN", "starting_structure": "a calculated one, made by putting other elements into a structure from the Materials Project or the Crystallography Open Database and relaxing it with the learned potential PET-OMat"}, "ground_state": {"method": "r²SCAN", "program": "dft", "energy_above_hull_meV_per_atom": 23, "magnetic_order": "ferromagnetic", "kind_of_order_is_decided_in_this_method": false}, "notes_on_the_results": {"notes": ["With 2% less and more volume (steps of 0.02 in ln V), and the shape and atoms relaxed, in the same magnetic order, the pressure changes by +1.15 and −1.04 GPa, which is a bulk modulus of 54.9 GPa. Each 1% of volume changes a by 0.38%, b by 0.20% and c by 0.28%, and the angles too.", "The integral of the spin density's size, which is 0.08 μB per atom, changes by +5.96% when squeezed and by −9.41% when stretched, so d ln m/d ln V is −3.84. The net moment changes by +0.042 and −0.063 μB per formula unit.", "The remaining notes are on the crystal's structure and ground state.", "The magnetic order is undecided, since the lowest states are too close to rank with confidence. DFT often gives a metal weak moments that the real one lacks, so this one's may not be real."]}, "run_times": {"this_property": ["r²SCAN relaxation in a fixed cell, 7 runs (9 atoms, 400 k-points, spin-polarised): from 43 s (2 steps) to 1.8 min (4 steps) on 16 vCPUs (AMD EPYC), summing to 8.5 min."]}}